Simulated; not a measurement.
{"formula": "Bi2TeSI2", "space_group": "Pm", "property": "refractive index and optical absorption", "method": {"name": "r²SCAN with spin–orbit coupling, by independent particles, with the shift that would give HSE06's gap without the coupling, and without excitons, local fields or phonons", "program": "dft", "known_error": "In our tests it missed 15 measured gaps of compounds of Tl, Pb or Bi by 0.4 eV on average, mostly too low, and eight refractive indices were 4% too high."}, "notes": ["Each transition is smeared by 0.1 eV, which limits how well an onset is placed.", "Local fields would lower the index and the absorption most for light polarised perpendicular to its layers. In our tests on four layered semiconductors, that index less the one within the layers was 0.2 to 0.6 too high, so a large birefringence may be half the real one, and a small one many times too small or of the wrong sign.", "The remaining notes are on the crystal's structure and ground state.", "Without spin–orbit coupling, the gap in r²SCAN+rVV10 of a compound of Pb, Bi or Po can be far wider than the real one, as it is in PbTe and Bi₂Te₃.", "With spin–orbit coupling a gap in r²SCAN+rVV10 is usually too narrow, so it needn't be nearer the real one than the gap without."], "caution": "Some of these results are doubtful; see the notes after them.", "values": {"refractive_index_at_long_wavelengths": 3.33, "electronic_permittivity": 11.1, "refractive_index_at_589_nm": 3.67, "refractive_index_at_589_nm_by_polarisation": {"along b": 3.68, "at 11° from a": 3.62, "at 12° from c": 3.72}, "birefringence_at_long_wavelengths": 0.429, "birefringence_at_589_nm": 0.107, "abbe_number": null, "onset_of_direct_absorption_at_1_per_μm_eV": 1.17, "onset_above_band_gap_eV": 0.21, "onset_of_direct_absorption_at_10_per_μm_eV": 1.44, "direct_absorption_at_589_nm_per_μm": 19, "efficiency_of_an_ideal_solar_cell_0.5_μm_thick_by_direct_absorption_percent": 25.4}, "structure": {"cell": {"a": 7.563, "b": 4.252, "c": 6.853, "beta": 90.43}, "sites": [["Bi", "1a", 0, 0, 0], ["Bi", "1b", 0.4404, 0.5, 0.0349], ["Te", "1a", 0.2915, 0, 0.3008], ["S", "1b", 0.1492, 0.5, 0.8062], ["I", "1a", 0.628, 0, 0.7397], ["I", "1b", 0.8126, 0.5, 0.2885]], "relaxed_in": "r²SCAN+rVV10", "starting_structure": "a calculated one from the Open Quantum Materials Database"}, "ground_state": {"method": "r²SCAN+rVV10", "program": "dft", "energy_above_hull_meV_per_atom": 30, "magnetic_order": "none"}, "notes_on_the_results": {"notes": ["Every transition is moved up by 0.29 eV, which without the coupling would make the least direct gap 2.14 eV, as in HSE06. The coupling narrows r²SCAN's least direct gap by 1.00 eV, to 0.85 eV, which the shift makes 1.13 eV. It narrows r²SCAN's band gap by 0.93 eV, and the same change turns the 1.89 eV in HSE06 into 0.96 eV.", "Some polarisation reaches 1 per μm at 1.13 eV, and at 1.33 eV all of them do, a spread of 0.20 eV. The first polarisation lies along b and the last along c, 90° apart.", "Up to 8 eV, the mean ε₂, smoothed by 0.1 eV, has a peak of 13 at 3.3 eV.", "Light of 589 nm lies above the direct gap, so the index there is the real part of a complex one, which we haven't tested and which can change fast with the wavelength. The mean index rises by 0.0802 from 656 to 486 nm, for an Abbe number of 33.2, which doesn't count, since the crystal absorbs at or near those wavelengths.", "Sunlight (AM1.5G) offers 50.6 mA/cm² above the band gap of 0.96 eV, of which a film 500 nm thick on a mirror, with no reflection at its front, absorbs 41.5 by direct transitions. With only the radiative loss of a perfect absorber with that gap, a film's efficiency would be 25.4%.", "Without the coupling, by the same functional and shift, absorption would reach 1 per μm at 2.17 eV, which is 0.28 eV above its band gap of 1.89 eV; the spread between polarisations would be 0.13 eV; the index at 589 nm would be 3.70; a film's efficiency would be 16.2%."]}, "run_times": {"this_property": ["r²SCAN single point, 2 runs (6 atoms): 9 s (48 k-points) and 19 s (168 k-points) on 4 vCPUs (Intel Xeon).", "r²SCAN single point with band energies, 4 runs (6 atoms, 48 k-points): from 14 s (bands at 15 k-points) to 43 s (bands at 94 k-points) on 4 vCPUs (Intel Xeon), summing to 1.7 min.", "HSE06 single point with band energies (6 atoms, 48 k-points, bands at 7 k-points): 15 s on 16 vCPUs (AMD EPYC).", "r²SCAN+SOC single point with band energies (6 atoms, 48 k-points, with a search for the band edges over many further k-points): 16 s on 16 vCPUs (Intel Xeon).", "r²SCAN+SOC single point with independent-particle optics (6 atoms, 216 k-points, 1,728-point k-mesh for the optics, 162 bands): 12 min on 16 vCPUs (Intel Xeon).", "r²SCAN single point with independent-particle optics (6 atoms, 216 k-points, 1,728-point k-mesh for the optics, 81 bands): 1.9 min on 16 vCPUs (Intel Xeon).", "r²SCAN single point with independent-particle optics (6 atoms, 80 k-points, 20-point k-mesh for the optics, 81 bands, k·p interpolation between the k-points): 55 s on 4 vCPUs (Intel Xeon).", "Together these used 4.0 vCPU-hours."]}}